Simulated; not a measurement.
{"formula": "Pd3Pt2Bi2", "space_group": "C2/m", "property": "orbital make-up of the electronic states", "method": {"name": "r²SCAN, with Löwdin's projections of the states", "program": "our DFT code", "known_error": "In our tests on 61 crystals, our DFT code and VASP agreed within 0.05 eV on a centre and 1 point on a share nine times in ten, but another choice of orbitals often changes a share by 10 to 60% of itself, and typically moves a centre by 0.1 eV, or by 0.3 for an early metal's d and 0.7 for a metal's p."}, "notes": ["Our DFT code projects the states on free atoms' orbitals, made orthogonal by Löwdin's method, and our own script averages over energy, so counts and shares are approximate.", "A shell's centre is the mean energy of the middle 80% of its filled states, over all its element's atoms, and its marks are the means around their 10% and 90% points. Its count includes its share of the bonds, so a formally empty shell has one too.", "Energies are from the Fermi level, and states are counted down to −12 eV, or −17 for Bi 6s and Bi 6p. A shell may have gaps between its marks, so its centre is a mean and needn't be a level. Weight in a distant band can pull a mark far out, and the centre too.", "Densities of states are of both spins, and are converged to about 5%, except beside narrow peaks and in dips. Those at the Fermi level are averaged over about 0.1 eV, so beside a steep edge they take in its tail.", "The rest of the states lies in shells that aren't named, such as most elements' outer s, or in no orbital, as between the atoms. Most metals' empty p shells aren't projected on, so their neighbours' counts and shares take in part of that weight.", "These states are calculated without spin–orbit coupling, which would split Bi 6p and Pt 5d."], "values": {"filled_shells": {"Pd 4d": {"electrons_per_atom": 9.3, "centre_eV": -2.62, "lower_mark_eV": -4.6, "upper_mark_eV": -1.0}, "Pt 5d": {"electrons_per_atom": 9.1, "centre_eV": -3.16, "lower_mark_eV": -5.0, "upper_mark_eV": -1.1}, "Bi 6s": {"electrons_per_atom": 1.8, "centre_eV": -11.15, "lower_mark_eV": -12.5, "upper_mark_eV": -3.5}, "Bi 6p": {"electrons_per_atom": 3.0, "centre_eV": -4.02, "lower_mark_eV": -6.2, "upper_mark_eV": -0.8}}, "states_at_the_fermi_level_per_eV_per_atom": 0.59, "mean_states_per_eV_per_atom_in_ranges_from_the_fermi_level": {"−1.5 to 0 eV": 0.99, "−0.3 to 0 eV": 0.52, "0 to 0.3 eV": 0.54, "0 to 1.5 eV": 0.4}, "shares_at_the_fermi_level_percent": {"Pd 4d": 33, "Pt 5d": 25, "Bi 6p": 24, "Bi 6s": 4, "the rest": 14}, "states_at_the_fermi_level_per_eV_per_atom_of_its_element": {"Pd 4d": 0.45, "Pt 5d": 0.52, "Bi 6s": 0.087, "Bi 6p": 0.49}}, "structure": {"cell": {"a": 10.891, "b": 4.29, "c": 6.1, "beta": 111.2}, "sites": [["Pd", "2a", 0, 0, 0], ["Pd", "4i", 0.3383, 0, 0.0735], ["Pt", "4i", 0.1264, 0, 0.6406], ["Bi", "4i", 0.3878, 0, 0.6623]], "relaxed_in": "r²SCAN", "starting_structure": "a calculated one from the Alexandria database"}, "ground_state": {"method": "r²SCAN", "program": "our DFT code", "energy_above_hull_meV_per_atom": 72, "magnetic_order": "none"}, "notes_on_the_results": {"notes": ["Within 1.5 eV of the Fermi level the density of states, per eV and atom and averaged over about 0.1 eV, is highest (1.83) at −1.40 eV. Within 1.5 eV of the Fermi level it is lowest (0.28) at +0.90 eV."]}, "run_times": {"this_property": ["Our DFT code, r²SCAN single point with density of states (7 atoms, 486 k-points, 3,468-point k-mesh for the density of states): 45 s on 16 vCPUs (AMD EPYC)."]}}